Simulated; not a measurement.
{"formula": "Sc3Hf3FeBi2", "space_group": "P-62m", "property": "magnetocrystalline anisotropy and orbital moments", "method": {"name": "r²SCAN with spin–orbit coupling, in the projected form, by second variation, summed by tetrahedra", "program": "dft", "known_error": "On 20 ferromagnetic metals in our tests, given their measured structures and orders, it had the measured easy direction for 16 and the anisotropy constant within a factor of two for 10, but another order can reverse its sign. r²SCAN has no unique form for spins that can tilt. On 60 random magnets with small cells, in the DFT code but with smearing, older PAW data and coarser k-meshes, the spin–orbit part in its multicollinear form, which we trust less, differed from the projected form's by a median of 21%, and had the other sign for 6. In the projected form, second variation came within 10% of self-consistent runs for 56 of the 58 of those that had both."}, "notes": ["With so heavy an element, second variation can be a third off a self-consistent result.", "The anisotropy is for 0 K, and includes the dipolar energy. We haven't tested the orbital moments against measurements.", "The remaining notes are on the crystal's structure and ground state.", "r²SCAN puts the magnetic metals Cr, Fe and Co too low in energy beside many of their compounds, so one that has been made can seem unstable, most of all where that element is among its competing phases.", "r²SCAN can give a metal moments that are too large, or that the real one lacks, and can choose the wrong order."], "structure": {"cell": {"a": 7.714, "c": 3.968}, "sites": [["Sc", "3f", 0.389, 0, 0], ["Hf", "3g", 0.7762, 0, 0.5], ["Fe", "1a", 0, 0, 0], ["Bi", "2d", "1/3", "2/3", 0.5]], "relaxed_in": "r²SCAN", "starting_structure": "a calculated one from the Open Quantum Materials Database"}, "values": {"anisotropy_constant_MJ_per_m3": -0.68, "anisotropy_energy_meV_per_magnetic_atom": -0.87, "easy_plane_at_right_angles_to": "c", "direction_is_clear_of_the_k_point_error": true, "spin_magnetisation_T": 0.18, "orbital_moments_μB": {"spins along c": {"Sc": -0.003, "Fe": 0.013, "Bi": 0.002}, "spins along a": {"Sc": 0.003, "Fe": 0.045, "Bi": 0.004}}}, "ground_state": {"method": "r²SCAN", "program": "dft", "energy_above_hull_meV_per_atom": 66, "magnetic_order": "ferromagnetic"}, "notes_on_the_results": {"notes": ["Spin–orbit coupling is added to the collinear state by second variation. In r²SCAN the spin moments within atomic spheres are Sc 0.15, Fe 2.25 μB.", "The spins lie in the plane at right angles to c. Along c they cost 0.87 meV per magnetic atom more, so K = −0.68 MJ/m³, to within about 0.06 from the k-points and how they are summed.", "In meV per magnetic atom, the energy along a less that along c is made of −0.74 from spin–orbit coupling in second variation with smearing, −0.13 from removing the smearing and +0.01 from the dipolar fields between the atoms (without a sample's shape). Half the change in each element's spin–orbit energy is Sc +0.06, Hf −0.29, Fe −0.39, Bi −0.15. That splits what two elements cause together equally between them, and would add up to the first part if second order were exact.", "Orbital moments are means over a site's atoms, projected on orthogonalised (Löwdin) atomic orbitals, in second variation, and positive where parallel to the atom's spin.", "The anisotropy field 2|K|/M would be 9.6 T, but no field, magnetic hardness or energy product is given as a value where μ₀M is under 0.2 T.", "The dipolar part is summed over the spin density of the run without spin–orbit coupling. It leaves out each atom's field on itself, taking an atom to be all the points that lie nearest to it.", "In its projected form, r²SCAN sees the spin density only along the direction that is being tested, so a tilt of the spins away from that direction has no exchange field.", "The finest k-mesh has 2,000 points. The directions' energies are summed on it by tetrahedra, which have no smearing but converge more slowly with the k-mesh. The density, the spin and orbital moments and the elements' shares have a Gaussian smearing of 0.1 eV. The PAW data and the cutoff, of 561 eV, are the defaults of the DFT code."]}, "run_times": {"this_property": ["r²SCAN single point (9 atoms, 250 k-points, spin-polarised): 37 s on 4 vCPUs (Intel Xeon).", "NumPy and SciPy, dipolar sum over the spin density: 6 s on 4 vCPUs (Intel Xeon).", "r²SCAN single point with force-theorem magnetic anisotropy, continued from the converged state (9 atoms, 250 k-points, 2,000-point k-mesh for the non-self-consistent bands, spin-polarised): 4.9 min on 4 vCPUs (Intel Xeon).", "Together these used 23 vCPU-minutes."]}}